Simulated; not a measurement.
{"formula": "ScInSe2", "space_group": "R3m", "property": "point defect", "of": {"defect": "interstitial In"}, "method": {"name": "HSE06 supercell at one k-point, with the atoms held where r²SCAN+rVV10 left them after a search in PBEsol, and corrected for its size", "program": "VASP 6.6.1, with our DFT code for the band gap and the permittivities, our DFT code for the step to the valence-band top, and pydefect 0.10.1 for the correction", "known_error": "This sort of defect wasn't checked systematically, but donors' levels deeper than 0.1 eV were 0.3 eV from measured ones on average, and anion vacancies' 0.5 eV; those tests had no host whose gap r²SCAN closes. Any check of this hybrid's levels against measurement, here or in the notes, used r²SCAN's step from the supercell's highest filled level to the valence-band top. None was repeated with the hybrid's own step, which is used here. That step is calculated in our DFT code, and is taken to be the same in VASP."}, "notes": ["A shallow level's depth isn't the hybrid's own, since the model takes its mass and permittivity from the study in r²SCAN."], "caution": "Some of these results are doubtful; see the notes after them.", "values": {"host_band_gap_eV": 0.4, "stable_charges": [0, -1], "transition_levels": [{"charges": "0/-1", "above_valence_band_eV": 0.0, "below_conduction_band_eV": 0.4, "kind": "shallow acceptor"}]}, "structure": {"cell": {"a": 3.869, "c": 23.192}, "sites": [["Sc", "3a", 0, 0, 0], ["In", "3a", 0, 0, 0.168], ["Se", "3a", 0, 0, 0.3999], ["Se", "3a", 0, 0, 0.6007]], "relaxed_in": "r²SCAN+rVV10", "starting_structure": "a calculated one from the Alexandria database"}, "ground_state": {"method": "r²SCAN+rVV10", "program": "our DFT code", "energy_above_hull_meV_per_atom": 46, "magnetic_order": "none"}, "notes_on_the_results": {"notes": ["Charges from +1 to −1 were calculated, in a supercell of 48 atoms whose images lie 11.2 Å apart. There, at one mean-value k-point, away from Γ, VASP relaxed ten defect structures with PBEsol, and then, with r²SCAN+rVV10, the best at each charge that the defect held. A relaxation stops, often at its first step in the second functional, once it is predicted to gain under 4 meV more in the first or 8 meV in the second, and that gain is counted. One that runs out of steps may have up to 50 meV left. The size correction (after Kumagai and Oba) uses a static permittivity of 31 to 83 by axis. That permittivity may not be converged.", "VASP then ran HSE06 on three of the defect's structures and on the perfect cell, with the atoms held. Those are the states that were stable in r²SCAN or might become so, and the hybrid hasn't tested any other charge. The valence-band top is the perfect cell's highest level, moved by HSE06's own step from its k-point to the true top, and the gap of 0.4 eV is HSE06's by our DFT code. The step from the perfect cell's highest filled level to the valence-band top is 0.84 eV, by two HSE06 runs in our DFT code on r²SCAN+rVV10's structures: the perfect supercell at its one k-point, and the crystal's own cell on a k-mesh. Having only one k-point shifts that level, usually downwards through the exact exchange, and counting the step from it cancels that error.", "As the Fermi level rises through the gap, the defect's charge goes from 0 to −1. (0/−1) is shallow: no deeper state of its hole was found, and a hydrogen-like model with a calculated band mass of 0.23 free-electron masses binds it by under 0.01 eV. No positive state was found to be stable in the gap (though the crossing (+1/−1) lies only 0.14 eV inside the valence band).", "At a charge of −1, it has 2 Se at 2.77 Å and 3 In at 2.92 to 3.18 Å, and 2 In atoms have moved 1.2 Å away from it.", "At a charge of −1, besides the usual starting structures, two of the structures began with this In in the void that it takes at a charge of +1, and one in another void that was used for the positive charges. At least one such run didn't settle, or rearranged the whole cell, and is left out. No such starting structure gave a lower state that holds its charge.", "Only its likeliest places were calculated, so a lower one may have been missed. With so narrow a gap in r²SCAN the bands are far from parabolic, so the band mass is rough, and so is a shallow level's depth. Only the nearest neighbours are listed, so longer bonds may be left out.", "The remaining notes are on the crystal's structure and ground state.", "Another structure of this formula, one built by analogy with a form of TlScSe₂, in space group R-3m, lies 10 meV per atom below the crystal.", "In r²SCAN+rVV10, a gap as narrow as this crystal's is often half the real one, or less."]}, "run_times": {"this_property": ["Our DFT code, r²SCAN single point, 3 runs (4 atoms): from 7 s (100 k-points) to 36 s (2,646 k-points) on 4 vCPUs (AMD EPYC), summing to 52 s.", "Our DFT code, r²SCAN single point with band energies, 3 runs (4 atoms, 256 k-points): from 11 s (bands at 19 k-points) to 20 s (bands at 151 k-points) on 4 vCPUs (AMD EPYC), summing to 43 s.", "Our DFT code, HSE06 single point with band energies (4 atoms, 196 k-points, bands at 2 k-points): 53 s on 16 vCPUs (AMD EPYC).", "Our DFT code, r²SCAN single point with band energies (4 atoms, 256 k-points, bands at 4 k-points): 7 s on 4 vCPUs (AMD EPYC).", "Our DFT code, r²SCAN DFPT Γ-point phonons, permittivity and Born charges with their ground state (4 atoms, 256 k-points, 500-point k-mesh for the density and further k-points of its own for the field's response): 35 s on 16 vCPUs (AMD EPYC).", "Our DFT code, r²SCAN DFPT Γ-point phonons with their ground state (4 atoms, 1,323 k-points): 27 s on 16 vCPUs (AMD EPYC).", "pydefect, finite-size charge corrections, 12 runs: 2 to 3 s each on 4 vCPUs, summing to 28 s.", "Our DFT code, HSE06 single point of the perfect supercell for the step to the valence-band top (48 atoms, 1 k-point): 28 s on 16 vCPUs (Intel Xeon).", "Our DFT code, HSE06 single point with band edges for the step to the valence-band top (4 atoms, 256 k-points): 21 s on 16 vCPUs (Intel Xeon).", "Its runs, timed or not, include those on the perfect crystal, and the semilocal search for the defect's structures."]}}